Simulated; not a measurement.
{"formula": "ZrFe4Ga8", "space_group": "I4/mmm", "property": "altermagnetism and spin splitting", "method": {"name": "r²SCAN", "program": "dft", "known_error": "Its classing of a given order agreed with a second analysis for all 137 antiferromagnets in our tests, so it is as sure as the calculated order and structure."}, "notes": ["The remaining notes are on the crystal's structure and ground state.", "r²SCAN puts the magnetic metals Cr, Fe and Co too low in energy beside many of their compounds, so one that has been made can seem unstable, most of all where that element is among its competing phases.", "r²SCAN can give a metal moments that are too large, or that the real one lacks, and can choose the wrong order."], "caution": "The crystal's structure or ground state is in some doubt; see the notes after the results.", "structure": {"cell": {"a": 8.588, "c": 5.048}, "sites": [["Zr", "2a", 0, 0, 0], ["Fe", "8f", 0.25, 0.25, 0.25], ["Ga", "8i", 0.3382, 0, 0], ["Ga", "8j", 0.2827, 0.5, 0]], "relaxed_in": "r²SCAN", "starting_structure": "a guess, made by putting other elements into another crystal's structure, and relaxing or resizing it with learned potentials"}, "values": {"is_altermagnet": false, "largest_spin_moment_within_a_sphere_μB": 2.31, "best_other_order_less_best_altermagnet_meV_per_magnetic_atom": -26}, "ground_state": {"method": "r²SCAN", "program": "dft", "energy_above_hull_meV_per_atom": 51, "magnetic_order": "antiferromagnetic", "kind_of_order_is_decided_in_this_method": false}, "notes_on_the_results": {"notes": ["In the calculated order, spins are parallel out to 2.52 Å, and opposed in half of the Fe–Fe pairs at 4.29 Å and in half at 4.98 Å. The real crystal's pattern can be another.", "It isn't an altermagnet, since a translation takes one spin's atoms to the other's, which makes the two spins' bands the same at every k-point. Of the orders that were searched, the best altermagnet lies 26 meV per Fe higher. That compares the best order of each sort on the structure and k-points of the search's rougher runs, and so leaves out what each gains by relaxing.", "The remaining notes are on the crystal's structure and ground state.", "The magnetic order is undecided, since the lowest states are too close to rank with confidence.", "In its magnetic order, a distortion strains the crystal by up to 0.7% and shifts atoms by up to 0.04 Å, which is averaged out in the structure that is given."]}}